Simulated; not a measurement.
{"formula": "CoNi3Si8", "space_group": "Pm-3m", "property": "lattice thermal conductivity", "of": {"temperature_K": 300}, "method": {"name": "the phonons' Boltzmann equation with three-phonon, four-phonon and isotope scattering but none by electrons, and wave-like tunnelling between branches, on forces from r²SCAN", "program": "The DFT code, phono3py 4.13 and FourPhonon 1.3, with our own scripts for the force constants", "known_error": "In our test on six metals, against the lattice's part in published calculations that have the electrons' scattering, three came within 15% and three were about 2 to 4 times too high, and four carbides and nitrides that we checked for their high values were 4 to 9 times too high."}, "notes": ["The conductivity is the ordered model's. Scattering by disorder is left out, so the disordered alloy's may be several times lower, above all where it mixes unlike masses.", "The conductivity is a mean over directions, for the perfect lattice as it is at 0 K, whether or not that survives to this temperature.", "The force constants were fitted to the forces in 48 randomly displaced supercells, without the long-range forces of Born charges, which need a gap.", "In r²SCAN the crystal has no gap, or one of under 0.1 eV. Heat that electrons carry, which is most of a good metal's, is left out, and so is their scattering of phonons. In our test, InAs, InSb and black phosphorus, whose calculated gaps are under 0.1 eV, came within 13% of their measured conductivities. Cu, TiC and θ-TaN came within 15% of the lattice's part in published calculations that have that scattering, but W was 4 times as high. Al was about 2 to 3.5 times as high as published even without it. TiN, HfN, TaC and NbC, which were checked for their high values, were 4 to 9 times as high as published lattice parts.", "The strongest bonds set the cubic forces' share, which says little of a loosely held atom.", "The carriers' medians are weighted by the heat that each mode carries, and that of the free path needn't be the product of the other two. These medians follow whichever modes still carry the heat, so more scattering can raise them.", "Branches are counted from the lowest at each wavevector.", "The phonons' mesh has 729 wavevectors, and a listed mode's share of the heat is that of all its equivalent wavevectors together. The modes nearest Γ also stand for the longer waves that the mesh misses, so their shares, and those of the lowest frequencies, depend on the mesh.", "Tunnelling between branches is in the conductivity, and is left out of the shares of the heat and of the medians. Tunnelling isn't calculated again for any figure in grains, with one isotope or without four-phonon scattering.", "The grains' walls are taken to scatter every phonon.", "The heat capacity and the diffusivity too are the vibrations' alone.", "The supercells' electrons are smeared by 0.2 eV, which weakens any anomaly that comes from the Fermi surface.", "Wavevectors q are in the reciprocal axes of the conventional cell."], "values": {"conductivity_W_per_m_K": 36, "isotopically_pure_conductivity_W_per_m_K": 38, "conductivity_in_100_nm_grains_W_per_m_K": 23, "lattice_thermal_diffusivity_mm2_per_s": 13, "isochoric_heat_capacity_MJ_per_m3_K": 2.72, "heat_carriers": {"median_free_path_nm": 36, "median_speed_km_per_s": 4.1, "median_lifetime_ps": 8.9, "percent_of_heat_capacity_that_carries_half_the_heat": 4.5}, "frequency_below_which_heat_is_carried_cm-1": {"50%": 139, "90%": 299}, "percent_of_heat_by_frequency_cm-1": {"0 to 50": 14, "50 to 100": 20, "100 to 150": 22, "150 to 200": 20, "200 to 250": 9, "250 to 300": 5, "300 to 350": 6, "over 350": 3}, "percent_of_heat_by_branch": {"1": 15, "2": 19, "3": 22, "4": 6, "5": 4, "6": 6, "7 to 36": 29}, "modes_that_carry_the_most_heat": [{"branch": 3, "at": "q = (1/9, 0, 0)", "equivalent_wavevectors": 6, "frequency_cm-1": 48, "speed_km_per_s": 6.9, "lifetime_ps": 79, "percent_of_heat": 4.3}, {"branch": 3, "at": "q = (1/9, 1/9, 0)", "equivalent_wavevectors": 12, "frequency_cm-1": 75, "speed_km_per_s": 7.3, "lifetime_ps": 34, "percent_of_heat": 3.6}, {"branch": 2, "at": "q = (1/9, 0, 0)", "equivalent_wavevectors": 6, "frequency_cm-1": 32, "speed_km_per_s": 4.5, "lifetime_ps": 100, "percent_of_heat": 2.4}, {"branch": 1, "at": "q = (1/9, 0, 0)", "equivalent_wavevectors": 6, "frequency_cm-1": 32, "speed_km_per_s": 4.5, "lifetime_ps": 100, "percent_of_heat": 2.4}, {"branch": 2, "at": "q = (1/9, 1/9, 0)", "equivalent_wavevectors": 12, "frequency_cm-1": 46, "speed_km_per_s": 4.8, "lifetime_ps": 51, "percent_of_heat": 2.3}, {"branch": 3, "at": "q = (2/9, 1/9, 0)", "equivalent_wavevectors": 24, "frequency_cm-1": 112, "speed_km_per_s": 6.5, "lifetime_ps": 16, "percent_of_heat": 2.1}, {"branch": 3, "at": "q = (2/9, 1/9, 1/9)", "equivalent_wavevectors": 24, "frequency_cm-1": 128, "speed_km_per_s": 7.1, "lifetime_ps": 12, "percent_of_heat": 1.9}, {"branch": 1, "at": "q = (2/9, 1/9, 0)", "equivalent_wavevectors": 24, "frequency_cm-1": 56, "speed_km_per_s": 4.4, "lifetime_ps": 30, "percent_of_heat": 1.8}], "heat_capacity_weighted_anharmonic_linewidth_percent_of_frequency": 0.42, "cubic_forces_at_classical_thermal_displacements_percent_of_harmonic": 14, "four_phonon_percent_of_heat_carrying_phonons_scattering": 5, "tunnelling_percent_of_conductivity": 2}, "structure": {"cell": {"a": 5.351}, "sites": [["Co", "1a", 0, 0, 0], ["Ni", "3c", 0, 0.5, 0.5], ["Si", "8g", 0.2481, 0.2481, 0.2481]], "relaxed_in": "r²SCAN", "starting_structure": "an ordered model of a disordered alloy, made by putting other elements into a structure from the Materials Project or the Crystallography Open Database and relaxing it with the learned potential PET-OMat"}, "ground_state": {"method": "r²SCAN", "program": "dft", "energy_above_hull_meV_per_atom": 0, "magnetic_order": "none"}, "notes_on_the_results": {"notes": ["The conductivity would be 6% higher without four-phonon scattering, and 3% lower in the relaxation-time approximation.", "Our own correction for the longest sound waves, which phono3py's mesh samples poorly, gives 7% of the conductivity.", "A separate calculation of its harmonic spectrum, by frozen waves, found no imaginary mode at its own wavevectors."]}, "run_times": {"this_property": ["Drawing of randomly displaced supercells: 1 s on 4 vCPUs (AMD EPYC).", "r²SCAN single point, 52 runs: from 12 s (36 atoms, 40 k-points) to 62 s (60 atoms, 60 k-points) on 16 vCPUs (AMD EPYC), summing to 25 min.", "phono3py and FourPhonon, phonon Boltzmann transport with three-phonon scattering and randomly sampled four-phonon processes, after a fit of force constants to given forces (12 atoms, 729 three-phonon q-points): 56 s on 16 vCPUs (AMD EPYC).", "Together these used 6.8 vCPU-hours."]}}